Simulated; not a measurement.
{"formula": "As4S3", "space_group": "Pnma", "property": "the elastic constants, and the bulk, shear and Young's moduli, in HSE06+D3", "method": {"name": "small strains in HSE06, starting from the crystal as relaxed in HSE06+D3", "program": "dft", "run_in": "HSE06+D3", "as_run": ["The DFT code strained the relaxed crystal in HSE06+D3. Its stresses are corrected for a coarse k-mesh by runs of r²SCAN+rVV10."], "in_general": "The crystal is relaxed in HSE06, with D3 dispersion if its ground state is in HSE06+D3 or has layers, chains or molecules, and strained slightly along each independent direction, in its magnetic order. Each cell's atoms are relaxed on a coarse k-mesh, and r²SCAN's change of stress on a fine one corrects for that, except in magnetic, correlated or nearly gapless insulators. The moduli are Hill's means at 0 K. The DFT code relaxes the crystal and each strained cell's atoms, and gives the stresses. Our own scripts combine them and fit the constants.", "caveats": ["Another known form has the same space group, so a measurement may be of that."]}, "notes": ["The DFT code strained the relaxed crystal in HSE06+D3. Its stresses are corrected for a coarse k-mesh by runs of r²SCAN+rVV10."], "values": {"bulk_modulus_in_HSE06+D3_in_GPa": 13, "shear_modulus_in_HSE06+D3_in_GPa": 8, "Young's_modulus_in_HSE06+D3_in_GPa": 21}, "structure": {"cell": {"a": 8.864, "b": 7.678, "c": 10.002}, "sites": [["As", "4c", 0.0302, 0.25, 0.0769], ["As", "4c", 0.1597, 0.25, 0.5619], ["As", "8d", 0.1447, 0.5887, 0.7764], ["S", "4c", 0.4055, 0.25, 0.6146], ["S", "8d", 0.1662, 0.0311, 0.414]], "relaxed_in": "HSE06+D3", "starting_structure": "a measured one from the Crystallography Open Database"}, "notes_on_the_results": {"notes": ["Elastic constants in GPa (atoms relaxed under strains of about 1%, x along a and y in the plane of a and b): C₁₁ = 24.1, C₁₂ = 9.2, C₁₃ = 8.4, C₂₂ = 18.0, C₂₃ = 11.3, C₃₃ = 20.5, C₄₄ = 11.3, C₅₅ = 13.6, C₆₆ = 9.6.", "A polycrystal, by Hill's mean: bulk modulus 13.4 GPa, shear modulus 8.3 GPa, Young's modulus 20.7 GPa, Poisson's ratio 0.24.", "Held at HSE06+D3's lattice and not its own, and with its atoms relaxed, r²SCAN+rVV10 gives a bulk modulus of 20.0 GPa and a shear modulus of 9.9 GPa."]}, "run_times": {"this_calculation": ["r²SCAN+rVV10 relaxation in a fixed cell for the elastic constants, 6 runs (28 atoms, 36 k-points, 6 steps): 1.9 to 10 min each on 4 vCPUs, summing to 30 min.", "r²SCAN+rVV10 relaxation in a fixed cell for the elastic constants (28 atoms, 36 k-points, 6 steps): 38 s on 16 vCPUs (AMD EPYC).", "HSE06+D3 relaxation in a fixed cell for the elastic constants, 6 runs (28 atoms, 4 k-points): from 33 s (6 steps) to 54 s (7 steps) on 16 vCPUs, summing to 4.3 min.", "r²SCAN+rVV10 single point for the elastic constants, 12 runs (28 atoms): from 8 s (4 k-points) to 84 s (36 k-points) on 4 vCPUs, summing to 5.6 min.", "Together these used 3.7 vCPU-hours."]}}